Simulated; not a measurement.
{"formula": "HI", "space_group": "C2/c", "property": "band gap", "method": {"name": "HSE06, without phonons or spin–orbit coupling, but for the values that name the coupling", "program": "dft", "known_error": "In our tests on crystals of molecules or rare-gas atoms, HSE06's gap was 2 to 4.6 eV narrower than our G₀W₀'s and 3.8 narrower than one measured band gap, though 0.3 above one edge of absorption."}, "notes": ["The change that spin–orbit coupling makes to the gap is from HSE06 made self-consistent with it."], "structure": {"cell": {"a": 11.668, "b": 11.6, "c": 8.788, "beta": 131.62}, "sites": [["H", "8f", 0.0831, 0.1479, 0.4852], ["H", "8f", 0.1471, 0.4103, 0.4982], ["I", "8f", 0.0202, 0.2466, 0.0197], ["I", "8f", 0.2529, 0.0116, 0.9987]], "relaxed_in": "r²SCAN+rVV10", "starting_structure": "a measured one, of the deuterated compound, from the Crystallography Open Database"}, "values": {"band_gap_eV": 4.23, "gap_type": "direct", "valence_top_at": "Γ", "conduction_bottom_at": "Γ", "least_direct_gap_eV": 4.23, "band_gap_with_spin_orbit_eV": 3.99, "least_direct_gap_with_spin_orbit_eV": 3.99}, "ground_state": {"method": "r²SCAN+rVV10", "program": "dft", "energy_above_hull_meV_per_atom": 12, "band_gap_eV": 3.51, "band_gap_with_spin_orbit_eV": 3.31, "magnetic_order": "none"}, "run_times": {"this_property": ["HSE06 single point with band energies (16 atoms, 16 k-points, bands at 2 k-points): 18 s on 16 vCPUs (AMD EPYC).", "HSE06 single point (16 atoms, 2×2×2 k-mesh): 8 s on 16 vCPUs (AMD EPYC).", "HSE06+SOC single point (16 atoms, 2×2×2 k-mesh): 34 s on 16 vCPUs (AMD EPYC).", "Together these used 16 vCPU-minutes."]}}